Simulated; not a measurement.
{"material": "amorphous La₀.₉Si₀.₁O₁.₅₅ on Si", "family": "amorphous insulators on silicon, germanium and other cubic channels", "design": {"channel": "Si", "host": "La", "guest": "Si", "share": 0.1, "nitrogen": 0}, "what": "one cell of amorphous La₀.₉Si₀.₁O₁.₅₅", "formula": "La34O59Si4", "method": "Quenched from the melt with the learned potential PET-MAD, which also gave the vibrations, and relaxed with its cell in r²SCAN (our DFT code). The gap with vibrations is from one snapshot, so its difference from the gap at rest is noisy. A gap is at Γ. It passes over one filled level for every 20 anions, and up to as many empty ones that are spread over fewer than ten atoms. The optical permittivity is from r²SCAN in VASP.", "check_against_measurements": {"summary": "This method failed its check, against internal photoemission from one group on 12 channels and photoemission from seven groups on silicon. Between channels, a change in the insulator's conduction edge over the channel's valence edge was 0.68 eV off (root mean square), where 0.5 was allowed and predicting no change gives 0.70. A change of insulator was 0.69 eV off for electrons, against 0.64, and 0.87 for holes, against 0.92. Without silica, both were about twice as far off as predicting no change. Against internal photoemission, the conduction edges of insulators other than silica lay 0.5 eV too low on silicon, on average, and 0.5 eV too high on germanium. Barriers for holes were 0.7 eV too high on average, and Al₂O₃'s and HfO₂'s on silicon 0.9 to 2.3 eV too high. Nine of the alloy channels weren't compared, SiGe among them. The channel's gap, which the barrier for electrons subtracts, is unchecked, as are the density, the permittivity and the bonds.", "properties": {}}, "caveats": ["By our own rule, a cell is partly crystallised if its cations' strongest Bragg peak is over half a perfect crystal's. Glassy ones have 0.15 to 0.4 of it, and some lie between.", "The hybrid's gaps of these glasses can miss those of real films by about 2 eV either way. Silica's is 9.9 eV against a measured 8.9 (Afanas'ev and Stesmans, 2000)."], "quench_ps": 13.8, "partly_crystallised": false, "density_g_cm3": 5.787, "optical_permittivity_zz": 3.951, "gap_ev": {"r2scan": 3.702, "hse06": 4.695, "dielectric_dependent_pbe0": 5.465, "dielectric_dependent_pbe0_with_vibrations": 5.181}, "cations": {"La": {"anions_around": 6.353, "median_bond_angstrom": 2.476}, "Si": {"anions_around": 4.0, "median_bond_angstrom": 1.635}}, "largest_force_left_ev_angstrom": 0.047, "structure_from_learned_potential": {"lattice_angstrom": [[11.745, 0.0, 0.0], [0.0, 11.745, 0.0], [0.0, 0.0, 11.745]], "sites_fractional": [["La", 0.8364, 0.1716, 0.8551], ["O", 0.593, 0.6222, 0.8028], ["O", 0.0405, 0.492, 0.4057], ["Si", 0.317, 0.5002, 0.4467], ["La", 0.8795, 0.8292, 0.2533], ["La", 0.6604, 0.9657, 0.0398], ["La", 0.7292, 0.4274, 0.7301], ["La", 0.131, 0.6557, 0.328], ["O", 0.2827, 0.4933, 0.3104], ["O", 0.2614, 0.1249, 0.3774], ["O", 0.9656, 0.993, 0.3433], ["La", 0.4991, 0.6127, 0.2657], ["O", 0.7443, 0.1525, 0.0361], ["O", 0.843, 0.5928, 0.8366], ["O", 0.8756, 0.7707, 0.6972], ["La", 0.6547, 0.0487, 0.6579], ["La", 0.1536, 0.9662, 0.3105], ["O", 0.984, 0.2122, 0.9971], ["La", 0.1379, 0.7251, 0.0187], ["Si", 0.2611, 0.407, 0.8259], ["O", 0.5015, 0.1307, 0.7409], ["O", 0.1898, 0.019, 0.842], ["O", 0.2601, 0.6132, 0.5041], ["O", 0.7498, 0.8095, 0.4376], ["La", 0.8867, 0.2104, 0.5245], ["La", 0.8914, 0.1426, 0.1746], ["O", 0.5119, 0.2161, 0.4049], ["O", 0.0413, 0.6999, 0.841], ["La", 0.144, 0.0778, 0.661], ["La", 0.1859, 0.1451, 0.9932], ["La", 0.3981, 0.8633, 0.1466], ["O", 0.4548, 0.5055, 0.4476], ["Si", 0.625, 0.8255, 0.4958], ["O", 0.9857, 0.5945, 0.6499], ["La", 0.4496, 0.6535, 0.9359], ["La", 0.3815, 0.9658, 0.8218], ["O", 0.5289, 0.7343, 0.4547], ["La", 0.9246, 0.9095, 0.5405], ["O", 0.7703, 0.9867, 0.2039], ["O", 0.2717, 0.3865, 0.5101], ["La", 0.0788, 0.4227, 0.6156], ["O", 0.1433, 0.8935, 0.5737], ["O", 0.4582, 0.3133, 0.0997], ["O", 0.0842, 0.2386, 0.5462], ["O", 0.7424, 0.2491, 0.2731], ["La", 0.3881, 0.1671, 0.2167], ["La", 0.5049, 0.613, 0.6251], ["O", 0.7242, 0.9927, 0.8347], ["O", 0.338, 0.0389, 0.6218], ["O", 0.2955, 0.821, 0.3207], ["O", 0.7737, 0.0545, 0.494], ["O", 0.0704, 0.8039, 0.1906], ["La", 0.3614, 0.883, 0.5038], ["O", 0.8537, 0.6296, 0.2672], ["La", 0.9855, 0.4221, 0.9535], ["La", 0.7132, 0.7819, 0.8203], ["O", 0.538, 0.3735, 0.6431], ["O", 0.826, 0.4027, 0.488], ["O", 0.7512, 0.2245, 0.6751], ["O", 0.6554, 0.486, 0.2801], ["O", 0.78, 0.7995, 0.0192], ["O", 0.5747, 0.763, 0.1803], ["O", 0.2941, 0.2962, 0.7502], ["O", 0.3725, 0.4578, 0.8922], ["O", 0.8359, 0.4404, 0.0863], ["La", 0.2898, 0.4464, 0.0969], ["O", 0.51, 0.8524, 0.9419], ["La", 0.6493, 0.0732, 0.3389], ["La", 0.1569, 0.2966, 0.3563], ["O", 0.6373, 0.8244, 0.6348], ["La", 0.8792, 0.4278, 0.2861], ["O", 0.3314, 0.6628, 0.1096], ["La", 0.7357, 0.6263, 0.0973], ["O", 0.2504, 0.0126, 0.1432], ["O", 0.9765, 0.2555, 0.3129], ["O", 0.3836, 0.1172, 0.9564], ["La", 0.4006, 0.2296, 0.5785], ["O", 0.939, 0.3579, 0.7685], ["O", 0.1831, 0.358, 0.9313], ["La", 0.6253, 0.3827, 0.4478], ["O", 0.1061, 0.5419, 0.0802], ["O", 0.5609, 0.5437, 0.0693], ["O", 0.6828, 0.5624, 0.5715], ["Si", 0.9359, 0.6618, 0.7608], ["O", 0.2207, 0.2733, 0.1649], ["O", 0.6758, 0.3302, 0.893], ["La", 0.1938, 0.7224, 0.6994], ["O", 0.9462, 0.0638, 0.6672], ["O", 0.5605, 0.949, 0.475], ["La", 0.4829, 0.2701, 0.8738], ["O", 0.2003, 0.508, 0.7547], ["O", 0.378, 0.7785, 0.667], ["La", 0.6538, 0.3418, 0.1033], ["O", 0.2749, 0.7612, 0.8815], ["O", 0.5162, 0.0189, 0.1888], ["La", 0.8502, 0.6203, 0.4868], ["O", 0.9904, 0.7554, 0.4237]]}, "structure_after_r2scan": {"lattice_angstrom": [[12.185, 0.261, 0.099], [0.261, 11.835, 0.08], [0.099, 0.08, 11.506]], "sites_fractional": [["La", 0.845, 0.1676, 0.8467], ["O", 0.5909, 0.6325, 0.8184], ["O", 0.03, 0.4811, 0.4085], ["Si", 0.3089, 0.4939, 0.4471], ["La", 0.8887, 0.8284, 0.2527], ["La", 0.6641, 0.972, 0.0284], ["La", 0.751, 0.4342, 0.7316], ["La", 0.1192, 0.6368, 0.3219], ["O", 0.2795, 0.4925, 0.3077], ["O", 0.2674, 0.1348, 0.3856], ["O", 0.9734, 0.9913, 0.346], ["La", 0.4938, 0.5973, 0.2607], ["O", 0.7516, 0.153, 0.0284], ["O", 0.8478, 0.594, 0.8505], ["O", 0.8887, 0.7706, 0.7042], ["La", 0.6545, 0.0535, 0.6495], ["La", 0.1588, 0.9645, 0.3102], ["O", 0.9903, 0.2138, 0.0025], ["La", 0.1444, 0.7199, 0.0208], ["Si", 0.2616, 0.4118, 0.8213], ["O", 0.4936, 0.141, 0.7126], ["O", 0.2013, 0.0358, 0.8467], ["O", 0.2377, 0.6011, 0.5011], ["O", 0.753, 0.8105, 0.4373], ["La", 0.8863, 0.2065, 0.5184], ["La", 0.8871, 0.1455, 0.1718], ["O", 0.515, 0.2022, 0.417], ["O", 0.0446, 0.6814, 0.8458], ["La", 0.136, 0.0648, 0.6624], ["La", 0.1917, 0.1615, 0.9961], ["La", 0.4114, 0.869, 0.153], ["O", 0.442, 0.4988, 0.4552], ["Si", 0.6286, 0.8228, 0.4906], ["O", 0.9735, 0.5778, 0.6559], ["La", 0.4419, 0.6666, 0.9333], ["La", 0.3891, 0.9998, 0.8293], ["O", 0.5459, 0.7235, 0.4574], ["La", 0.9284, 0.9059, 0.5425], ["O", 0.7776, 0.9828, 0.1953], ["O", 0.2633, 0.3769, 0.5016], ["La", 0.082, 0.4162, 0.6175], ["O", 0.1311, 0.8904, 0.5733], ["O", 0.4596, 0.3364, 0.1528], ["O", 0.0784, 0.233, 0.5466], ["O", 0.7367, 0.2465, 0.2793], ["La", 0.3903, 0.17, 0.2177], ["La", 0.5219, 0.6028, 0.6283], ["O", 0.7177, 0.9951, 0.8266], ["O", 0.3297, 0.021, 0.6242], ["O", 0.3052, 0.8327, 0.3285], ["O", 0.776, 0.0554, 0.4895], ["O", 0.0767, 0.8086, 0.1933], ["La", 0.376, 0.8658, 0.5082], ["O", 0.8518, 0.6327, 0.2568], ["La", 0.9858, 0.4204, 0.962], ["La", 0.7147, 0.7717, 0.8038], ["O", 0.5649, 0.4013, 0.6535], ["O", 0.8055, 0.4004, 0.4967], ["O", 0.7529, 0.2215, 0.6748], ["O", 0.655, 0.4838, 0.2919], ["O", 0.7627, 0.7992, 0.0063], ["O", 0.569, 0.7507, 0.1822], ["O", 0.298, 0.3054, 0.7395], ["O", 0.3687, 0.4635, 0.8841], ["O", 0.8305, 0.432, 0.0878], ["La", 0.2946, 0.4482, 0.0978], ["O", 0.4904, 0.8681, 0.9525], ["La", 0.653, 0.0656, 0.3318], ["La", 0.1447, 0.3004, 0.3488], ["O", 0.6304, 0.8405, 0.6322], ["La", 0.8618, 0.4295, 0.2894], ["O", 0.3325, 0.6622, 0.1096], ["La", 0.7267, 0.6317, 0.093], ["O", 0.2591, 0.02, 0.1443], ["O", 0.9701, 0.259, 0.3065], ["O", 0.3894, 0.155, 0.9499], ["La", 0.3711, 0.2021, 0.5545], ["O", 0.9389, 0.3511, 0.7803], ["O", 0.1836, 0.368, 0.9297], ["La", 0.6164, 0.3642, 0.4484], ["O", 0.1107, 0.546, 0.1092], ["O", 0.5636, 0.5401, 0.0698], ["O", 0.7128, 0.6027, 0.6172], ["Si", 0.9394, 0.6552, 0.7686], ["O", 0.2262, 0.2772, 0.1645], ["O", 0.6704, 0.3383, 0.8896], ["La", 0.1938, 0.7115, 0.6945], ["O", 0.946, 0.0628, 0.6717], ["O", 0.558, 0.9403, 0.4545], ["La", 0.4965, 0.2969, 0.8285], ["O", 0.1956, 0.5089, 0.7475], ["O", 0.3773, 0.7401, 0.6589], ["La", 0.6469, 0.3456, 0.0971], ["O", 0.2667, 0.7495, 0.8754], ["O", 0.5245, 0.025, 0.1805], ["La", 0.8496, 0.6203, 0.4887], ["O", 0.9843, 0.7466, 0.4254]]}, "run_times": ["r²SCAN and HSE06 on the channel's crystal in our DFT code (8 atoms): 26 s on 16 vCPUs (Intel Xeon).", "melt, quench and vibrations of the glass with PET-MAD, 6 runs (97 atoms): 786 to 857 s each on 4 vCPUs (Intel Xeon).", "r²SCAN relaxation of the glass in our DFT code, 6 runs (97 atoms): 129 to 767 s each on 16 vCPUs (AMD EPYC, Intel Xeon).", "levels of the glass in our DFT code, once with HSE06 and twice with dielectric-dependent PBE0, 6 runs (97 atoms): 252 to 488 s each on 16 vCPUs (AMD EPYC, Intel Xeon).", "melt and quench of the insulator on the channel with PET-MAD, 10 runs (206 atoms): 1,014 to 1,780 s each on 16 vCPUs (AMD EPYC).", "r²SCAN relaxation of the stack in our DFT code, 10 runs (206 atoms): 138 to 245 s each on 16 vCPUs (AMD EPYC, Intel Xeon)."]}